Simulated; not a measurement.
{"formula": "ScAu5Zn6", "space_group": "Immm", "property": "Bader charges", "method": {"name": "r²SCAN, with Bader's analysis of the density", "program": "our DFT code", "known_error": "In our tests on over 100 crystals, our DFT code's and VASP's mean charges of an element differed by 0.01 e in the median, and by about 0.3 e at most, in perchlorates, where our DFT code's match a calculation with all the electrons."}, "notes": ["Sites are numbered by element in the order of the structure's list, and are given only where an element's atoms differ by 0.05 e or more.", "A Bader charge is not an oxidation state: in a salt it's usually smaller, and in an alloy it also counts how the atoms share the space.", "Our own script averages the atoms' charges, and gives any maximum of the density on a bond between two like atoms of a non-metal or metalloid to those atoms.", "Electrons between the atoms, as in an electride, count as an atom's unless the density has a maximum there.", "The values leave out spin–orbit coupling."], "structure": {"cell": {"a": 4.308, "b": 7.252, "c": 12.363}, "sites": [["Sc", "2a", 0, 0, 0], ["Au", "2d", 0.5, 0, 0.5], ["Au", "4i", 0, 0, 0.3105], ["Au", "4j", 0.5, 0, 0.1478], ["Zn", "4h", 0, 0.2191, 0.5], ["Zn", "8l", 0, 0.2772, 0.1707]], "relaxed_in": "r²SCAN", "starting_structure": "a calculated one from the Alexandria database"}, "values": {"mean_charges_e": {"Sc": 1.57, "Au": -0.81, "Zn": 0.41}, "charges_of_unlike_sites_e": {"Au1": -0.88, "Au2": -0.64, "Au3": -0.95, "Zn1": 0.35, "Zn2": 0.44}, "mean_basin_volumes_Å3": {"Sc": 11.0, "Au": 21.1, "Zn": 12.7}}, "ground_state": {"method": "r²SCAN", "program": "our DFT code", "energy_above_hull_meV_per_atom": 66, "magnetic_order": "none"}, "run_times": {"this_property": ["Our DFT code, r²SCAN single point with Bader charges (12 atoms, 480 k-points): 32 s on 16 vCPUs (Intel Xeon)."]}}